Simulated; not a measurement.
{"reaction": "Ti(NH2)(OMe)3 → Ti(OMe)3 + NH2", "what": "Loss of NH2 from amidotrimethoxotitanium as a radical, in the gas", "ligands": {"NH2": "amido", "OMe": "methoxo"}, "about": "Each species is calculated as one uncharged molecule in vacuum, in its lowest form found, whatever its form in a real solid, liquid or vapour. Molecules are chosen to fill series, and some have never been made.", "series": ["Loss of NH2 from M(NH2)(OMe)3 as a radical, in the gas", "Loss of X from Ti(OMe)3X as a radical, in the gas", "Loss of NH2 from Ti(NH2)Z3 as a radical, in the gas"], "method": {"program": "The DFT code, in Gaussian basis sets, with all electrons and scalar relativity (X2C).", "structures": "Shapes, conformers and spins were searched with the learned potential OrbMol-v2. The lowest few of each spin were then relaxed in PBE0-D3(BJ), which also gave the harmonic vibrations. That used x2c-TZVPPall on C and H, and the energies' basis on other atoms.", "energies": "Single points on those structures, each with a search for lower electronic states, in x2c-TZVPPall (quadruple zeta from K on) with added diffuse functions, and with no counterpoise correction. Open shells are unrestricted, and so is a singlet where that lowers it. Each species has the spin that is lowest in ωB97M-V, which is the main method. ωB97M(2) is a double hybrid. Its second-order term can fail badly for a partly filled d shell, above all in the first row.", "CCSD(T)": "On restricted Hartree–Fock orbitals, in x2c-TZVPPall, plus MP2's change on going to x2c-QZVPPall with added diffuse functions. Hf to Hg instead have cc-pwCVTZ-PP and cc-pwCVQZ-PP, with core potentials. The valence is correlated, with any shells just under it, and the rest is frozen. It isn't extrapolated to a complete basis.", "thermal_terms": "An ideal gas at 1 bar, of rigid rotors with PBE0-D3(BJ)'s unscaled harmonic vibrations. The entropy of modes under about 100 cm⁻¹ is damped by Grimme's formula. Only one conformer counts, so entropies and free energies of floppy molecules are rough. All the methods share these terms, and the spin–orbit shift.", "charges_and_bond_orders": "Intrinsic charges and spin populations come from the DFT code's own form of intrinsic atomic orbitals, and bond orders are Wiberg–Mayer indices in similar orbitals.", "spin_orbit_coupling": "Only degenerate radicals' first-order lowering is counted, from their PBE0 orbitals, or for a free atom from the DFT code's built-in PBE atom."}, "check_against_measurements": "This reaction counts as unchecked, as the check had too few cases like it. On 30 measured transition metals' bond enthalpies (nearly all to F, Cl or methyl, and none of them to Zr or Hf), ωB97M-V is off by a mean of 18 kJ/mol (4.8%), and passes the marks that were set beforehand.", "check_of_the_search": "Of 139 random reactions that were searched again, with 2.5 times the effort and other random starts, 0 of 263 species and 2 of 32 saddles came out over 4 kJ/mol lower. The largest fall in a barrier was 41 kJ/mol (13%). The reaction enthalpies moved by a mean of 0.1 kJ/mol (0.04%). That leaves out 1 whose repeat hadn't ended.", "products_less_reactants": {"enthalpy_at_298_K_kJ_per_mol": {"ωB97M-V": 325.4, "PBE0-D3(BJ)": 327.1, "r²SCAN-D4": 343.1, "ωB97M(2)": 338.6, "CCSD(T)": 338.9}, "agreement": "The 5 values agree on its sign. They span 18 kJ/mol, or 5% of ωB97M-V's.", "its_parts_kJ_per_mol": {"ωB97M-V electronic energy": 337.1, "spin–orbit shift": 0.0, "PBE0-D3(BJ) zero-point energy": -16.5, "heating to 298 K": 4.8}, "PBE0-D3(BJ)_entropy_at_298_K_J_per_mol_K": 170, "ωB97M-V_Gibbs_energy_at_1_bar_kJ_per_mol": {"298 K": 275, "500 K": 240, "700 K": 207}, "D3(BJ)_dispersion's_part_of_PBE0's_value_kJ_per_mol": 9.0}, "the_broken_bond_in_PBE0-D3(BJ)": {"ligand": "NH2", "distances_Å": {"Ti–N": 1.893}, "bond_order": 1.03, "relaxed_force_constant_N_per_m": 325, "ligand's_intrinsic_charge_e": -0.36, "ligand's_Bader_charge_e": -0.54, "electronic_energy_to_part_the_unrelaxed_fragments_kJ_per_mol": 395, "their_relaxation_afterwards_kJ_per_mol": {"the rest": -53, "the ligand": -3}}, "ceilings_on_the_rate": {"method": "A rough ceiling, as no path was searched: the equilibrium constant, times the rate at which the two products would rejoin if every collision of hard spheres 5 Å across did so, and at most kT/h. A barrier to rejoining, a change of spin or the need to line up makes the real rate lower, perhaps by powers of ten. It's the forward rate alone, in the high-pressure limit, so a small molecule at a reactor's pressure can be far slower, and a surface far faster. The rates aren't checked against measurements, and an error of 10 kJ/mol changes one 8-fold at 300 °C. The methods share their entropies, whose error can be tenfold too, and isn't in the spread.", "200 °C": {"log10_of_the_rate_per_s": {"ωB97M-V": -17.0, "PBE0-D3(BJ)": -17.2, "r²SCAN-D4": -19.0, "ωB97M(2)": -18.5, "CCSD(T)": -18.5}, "spread_across_methods_in_powers_of_ten": 2.0, "in_ωB97M-V": {"set_by": "the products' parting", "ΔH_kJ_per_mol": 324, "log10_of_the_prefactor_of_exp(−ΔH/RT)_per_s": 18.8}}, "300 °C": {"log10_of_the_rate_per_s": {"ωB97M-V": -10.8, "PBE0-D3(BJ)": -11.0, "r²SCAN-D4": -12.4, "ωB97M(2)": -12.0, "CCSD(T)": -12.0}, "spread_across_methods_in_powers_of_ten": 1.6, "in_ωB97M-V": {"set_by": "the products' parting", "ΔH_kJ_per_mol": 323, "log10_of_the_prefactor_of_exp(−ΔH/RT)_per_s": 18.6}}, "400 °C": {"log10_of_the_rate_per_s": {"ωB97M-V": -6.5, "PBE0-D3(BJ)": -6.6, "r²SCAN-D4": -7.8, "ωB97M(2)": -7.5, "CCSD(T)": -7.5}, "spread_across_methods_in_powers_of_ten": 1.4, "in_ωB97M-V": {"set_by": "the products' parting", "ΔH_kJ_per_mol": 322, "log10_of_the_prefactor_of_exp(−ΔH/RT)_per_s": 18.5}}}, "species": [{"species": "Ti(NH2)(OMe)3", "name": "amidotrimethoxotitanium", "formula": "C3H11NO3Ti", "spin": "singlet", "starts_relaxed": {"by the learned potential": 32, "by DFT, until clearly higher": 3}, "in_PBE0-D3(BJ)": {"bonds_to_the_centre": [{"ligand": "NH2", "count": 1, "distances_Å": {"Ti–N": 1.893}, "bond_order": 1.03, "relaxed_force_constant_N_per_m": 325, "ligand's_intrinsic_charge_e": -0.36}, {"ligand": "OMe", "count": 3, "distances_Å": {"Ti–O": 1.789}, "bond_order": 0.97, "relaxed_force_constant_N_per_m": 341, "ligand's_intrinsic_charge_e": -0.37}], "angles_degrees": {"N–Ti–O": [109, 110], "O–Ti–O": [108, 114]}, "centre's_charge_e": {"intrinsic": 1.48, "Bader": 2.29}, "dipole_moment_D": 0.88, "highest_filled_level_eV": -7.05, "orbital_gap_eV": 6.4, "zero_point_energy_kJ_per_mol": 392.8, "entropy_at_298_K_J_per_mol_K": 493, "strongest_harmonic_infrared_bands_[cm⁻¹,km/mol]": [[627, 208], [1171, 263], [1194, 960], [3005, 306], [3075, 209]], "atoms_Å": "Ti 0.000 0.000 0.000; N 0.771 -0.791 -1.537; H 0.488 -0.600 -2.487; H 1.424 -1.560 -1.521; C 0.264 -1.419 2.698; O 0.067 -1.178 1.345; H -0.695 -1.523 3.216; H 0.825 -0.603 3.168; H 0.828 -2.347 2.834; C -2.633 1.536 -0.276; O -1.647 0.567 -0.409; H -3.387 1.221 0.454; H -2.208 2.490 0.054; H -3.133 1.695 -1.236; C 2.064 2.224 0.196; O 0.959 1.432 0.487; H 2.593 1.854 -0.689; H 1.752 3.256 0.008; H 2.761 2.228 1.041"}}, {"species": "Ti(OMe)3", "name": "trimethoxotitanium", "formula": "C3H9O3Ti", "spin": "doublet", "⟨S²⟩_in_ωB97M-V": 0.752, "starts_relaxed": {"by the learned potential": 32, "by DFT, until clearly higher": 1}, "in_PBE0-D3(BJ)": {"bonds_to_the_centre": [{"ligand": "OMe", "count": 3, "distances_Å": {"Ti–O": 1.791}, "bond_order": 0.95, "relaxed_force_constant_N_per_m": 405, "ligand's_intrinsic_charge_e": -0.42}], "angles_degrees": {"O–Ti–O": [120]}, "centre's_charge_e": {"intrinsic": 1.25, "Bader": 1.92}, "centre's_intrinsic_spin_population": 1.07, "dipole_moment_D": 0.03, "highest_filled_level_eV": -5.28, "orbital_gap_eV": 4.35, "zero_point_energy_kJ_per_mol": 325.9, "entropy_at_298_K_J_per_mol_K": 468, "strongest_harmonic_infrared_bands_[cm⁻¹,km/mol]": [[206, 29], [620, 308], [1226, 1595], [3004, 346], [3072, 224]], "atoms_Å": "Ti 0.000 0.000 0.000; C -2.949 -1.004 0.613; O -1.660 -0.564 0.366; H -2.949 -1.786 1.380; H -3.402 -1.415 -0.295; H -3.578 -0.181 0.968; C 1.342 -0.716 -2.787; O 0.753 -0.405 -1.573; H 0.824 -1.552 -3.268; H 2.392 -0.996 -2.649; H 1.306 0.144 -3.464; C 1.593 1.722 2.140; O 0.903 0.973 1.202; H 1.479 2.792 1.937; H 2.661 1.483 2.119; H 1.217 1.525 3.150"}}, {"species": "NH2", "name": "aminyl radical", "formula": "H2N", "smiles": "[NH2]", "spin": "doublet", "⟨S²⟩_in_ωB97M-V": 0.753}], "run_times": ["search over shapes, conformers and spins, with the learned potential OrbMol-v2, 3 runs (3 to 19 atoms): 13 to 153 s each on 4 vCPUs (AMD EPYC).", "PBE0-D3(BJ) relaxations and vibrations, in the DFT code, 2 runs (16 to 19 atoms): 177 to 376 s each on 8 vCPUs (AMD EPYC).", "single points in four functionals, with PBE0's charges and bond orders, in the DFT code, 2 runs (16 to 19 atoms): 106 to 165 s each on 8 vCPUs (AMD EPYC).", "PBE0-D3(BJ) relaxations and vibrations, in the DFT code (3 atoms): 11 s on 4 vCPUs (AMD EPYC).", "single points in four functionals, with PBE0's charges and bond orders, in the DFT code (3 atoms): 13 s on 4 vCPUs (AMD EPYC).", "CCSD(T) in a triple-zeta basis, and MP2 in a quadruple-zeta one, in the DFT code (19 atoms): 481 s on 16 vCPUs (AMD EPYC).", "CCSD(T) in a triple-zeta basis, and MP2 in a quadruple-zeta one, in the DFT code, in which at least one calculation stopped for want of memory (16 atoms): 215 s on 16 vCPUs (AMD EPYC).", "CCSD(T) in a triple-zeta basis, and MP2 in a quadruple-zeta one, in the DFT code (16 atoms): 926 s on 32 vCPUs (AMD EPYC).", "CCSD(T) in a triple-zeta basis, and MP2 in a quadruple-zeta one, in the DFT code (3 atoms): 6 s on 4 vCPUs (AMD EPYC).", "PBE0-D3(BJ) single points of the two unrelaxed fragments, in the DFT code (16 atoms): 18 s on 4 vCPUs (AMD EPYC)."]}